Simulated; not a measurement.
{"formula": "Mg2Pd4Au3", "space_group": "C2/m", "property": "relaxed structure and formation energy", "method": {"name": "r²SCAN", "program": "dft", "known_error": "On alloys and other crystals with few anions or none in our tests, it missed measured formation enthalpies by 0.05 eV per atom and volumes by 1.5% on average. Its competing phases and elements may have used any of our builds. Put on one zero, their energies agreed within 0.13 meV per atom in nine of ten, but about one magnetic run in fifty ended in another state."}, "notes": ["A learned potential took the relaxation's first steps, and DFT finished it. No distortion of lower symmetry was looked for, except any that an order of spins or orbitals brings, so the crystal may be unstable against one.", "The values with spin–orbit coupling rest on a further run, with no atom moved. All the others leave it out.", "The hull is built from a list of measured and predicted phases of these elements, in the same method. Most of those were relaxed by a learned potential and then loosely by DFT, which in a few left the potential's cell as it was.", "In our tests the cohesive energies of 22 transition metals missed by 0.4 eV per atom on average, and a compound carries its elements' errors in proportion.", "The states at the Fermi level are averaged over about 0.1 eV.", "A label such as Pd1 counts that element's sites, in the structure's order.", "The formation energy is relative to hcp Mg, fcc Pd (ferromagnetic in r²SCAN, unlike the real metal; the moments lower that metal by about 10 meV per Pd atom) and fcc Au.", "Our list of phases has no other structure of this formula, so none was compared."], "structure": {"cell": {"a": 8.882, "b": 4.04, "c": 8.448, "beta": 107.53}, "sites": [["Mg", "4i", 0.3322, 0, 0.7826], ["Pd", "4i", 0.0018, 0, 0.3323], ["Pd", "4i", 0.3339, 0, 0.111], ["Au", "2a", 0, 0, 0], ["Au", "4i", 0.3347, 0, 0.4431]], "relaxed_in": "r²SCAN", "before_relaxation": {"source": "a calculated one from the Alexandria database", "space_group": "C2/m", "cell": {"a": 8.966, "b": 4.069, "c": 8.572, "beta": 107.75}, "sites": [["Mg", "4i", 0.3321, 0, 0.7832], ["Pd", "4i", 0.0019, 0, 0.3321], ["Pd", "4i", 0.3339, 0, 0.1112], ["Au", "2a", 0, 0, 0], ["Au", "4i", 0.3346, 0, 0.4429]]}}, "values": {"formation_energy_eV_per_atom": -0.473, "energy_above_hull_meV_per_atom": 32, "cohesive_energy_eV_per_atom": 3.82, "band_gap_eV": 0.0, "states_at_fermi_level_per_eV_per_atom": 0.27, "unenhanced_sommerfeld_coefficient_mJ_per_K2_per_mol_of_atoms": 0.65, "density_g_per_cm3": 12.24, "volume_Å3_per_atom": 16.06, "magnetic_order": "none", "formation_energy_with_spin_orbit_eV_per_atom": -0.476, "band_gap_with_spin_orbit_eV": 0.0, "states_at_fermi_level_with_spin_orbit_per_eV_per_atom": 0.28, "dimensions_of_bonding": 3, "is_polar": false, "nearest_neighbours_Å": {"Mg–Pd": 2.77, "Au–Au": 2.8, "Pd–Au": 2.8}, "neighbours": {"Mg": "7 Pd at 2.77 to 2.84 Å and 5 Au (2 at 2.83 and 3 at 2.87 Å) [cuboctahedron]", "Pd1": "6 Au at 2.80 to 2.85 Å, 3 Mg (1 at 2.83 and 2 at 2.84 Å) and 3 Pd (1 at 2.84 and 2 at 2.85 Å) [cuboctahedron]", "Pd2": "4 Mg (1 at 2.77, 2 at 2.80 and 1 at 2.83 Å), 4 Au (1 at 2.80, 2 at 2.82 and 1 at 2.83 Å) and 4 Pd at 2.85 Å [cuboctahedron]", "Au1": "8 Pd (2 at 2.80, 4 at 2.82 and 2 at 2.83 Å) and 4 Mg at 2.83 Å [cuboctahedron]", "Au2": "3 Au (1 at 2.80 and 2 at 2.85 Å), 6 Pd at 2.80 to 2.85 Å and 3 Mg at 2.87 Å [cuboctahedron]"}, "shortest_distances_of_other_pairs_Å": {"Mg–Mg": 3.97}, "lowest_mixture_of_other_formulas": [{"formula": "Mg2Pd3Au3", "space_group": "Pmmm", "share_of_atoms": 0.444, "formation_energy_eV_per_atom": -0.554, "structure_is_from": "OQMD"}, {"formula": "MgPd3Au2", "space_group": "Cmmm", "share_of_atoms": 0.333, "formation_energy_eV_per_atom": -0.414, "structure_is_by_analogy": true}, {"formula": "MgPd2Au", "space_group": "P4/mmm", "share_of_atoms": 0.222, "formation_energy_eV_per_atom": -0.541, "structure_is_from": "OQMD"}], "energy_above_that_mixture_meV_per_atom": 32}, "notes_on_the_results": {"notes": ["The relaxed crystal is itself among the listed phases, one from Alexandria.", "No lower state came from starting with parallel spins."]}, "run_times": {"relaxation_and_ground_state": ["The learned potential PET-MAD, first guess at the structure, which DFT may not use (9 atoms): 13 s on 4 vCPUs (AMD EPYC).", "r²SCAN single point, 2 runs (9 atoms): 17 s (72 k-points, spin-polarised) and 23 s (240 k-points, light settings) on 4 vCPUs (Intel Xeon).", "r²SCAN single point, 3 runs (9 atoms): from 8 s (240 k-points, spin-polarised, light settings) to 10 s (576 k-points) on 16 vCPUs (AMD EPYC), summing to 28 s.", "r²SCAN relaxation, 2 runs (9 atoms): 10 s (288 k-points, 6 steps) and 17 s (576 k-points, 5 steps) on 16 vCPUs (AMD EPYC).", "r²SCAN single point with band energies (9 atoms, 300 k-points, bands at 432 k-points): 16 s on 16 vCPUs (AMD EPYC).", "r²SCAN single point with density of states (9 atoms, 144 k-points, 1,152-point k-mesh for the density of states): 7 s on 16 vCPUs (AMD EPYC).", "r²SCAN+SOC single point with density of states (9 atoms, 144 k-points, 1,152-point k-mesh for the density of states): 42 s on 16 vCPUs (AMD EPYC).", "Together these used 36 vCPU-minutes."]}}